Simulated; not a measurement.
{"formula": "TaMnRuSn", "space_group": "F-43m", "property": "Bader charges", "method": {"name": "r²SCAN, with Bader's analysis of the density", "program": "our DFT code", "known_error": "In our tests on over 100 crystals, our DFT code's and VASP's mean charges of an element differed by 0.01 e in the median, and by about 0.3 e at most, in perchlorates, where our DFT code's match a calculation with all the electrons."}, "notes": ["A Bader charge is not an oxidation state: in a salt it's usually smaller, and in an alloy it also counts how the atoms share the space.", "Our own script averages the atoms' charges, and gives any maximum of the density on a bond between two like atoms of a non-metal or metalloid to those atoms.", "The values leave out spin–orbit coupling.", "The remaining notes are on the crystal's structure and ground state.", "In an intermetallic compound, boride, carbide or silicide of a transition metal, the gap in r²SCAN can be too wide as well as too narrow."], "structure": {"cell": {"a": 6.237}, "sites": [["Ta", "4a", 0, 0, 0], ["Mn", "4c", 0.25, 0.25, 0.25], ["Ru", "4d", 0.75, 0.75, 0.75], ["Sn", "4b", 0.5, 0.5, 0.5]], "relaxed_in": "r²SCAN", "starting_structure": "a calculated one from the Open Quantum Materials Database"}, "values": {"mean_charges_e": {"Ta": 1.13, "Mn": -0.18, "Ru": -1.18, "Sn": 0.23}, "mean_basin_volumes_Å3": {"Ta": 13.8, "Mn": 12.7, "Ru": 18.0, "Sn": 16.1}}, "ground_state": {"method": "r²SCAN", "program": "our DFT code", "energy_above_hull_meV_per_atom": 93, "magnetic_order": "none"}, "run_times": {"this_property": ["Our DFT code, r²SCAN single point with Bader charges (4 atoms, 9×9×9 k-mesh): 13 s on 4 vCPUs (AMD EPYC)."]}}